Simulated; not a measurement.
{"formula": "Lu2GeO5", "space_group": "P2_1/c", "property": "refractive index and optical absorption", "method": {"name": "r²SCAN by independent particles, moved to HSE06's gap, without excitons, local fields, phonons or spin–orbit coupling", "program": "dft", "known_error": "In our tests on 54 crystals with direct gaps over 1.2 eV, it missed the refractive index measured below the gap by 3% on average, while Abbe numbers were about a quarter too high, and absorption near the edge was often only half the measured."}, "notes": ["r²SCAN puts lutetium's filled 4f level too high, so it may form the valence top here or mix into it, where a real crystal's doesn't.", "The remaining notes are on the crystal's structure and ground state.", "The gap in r²SCAN is typically 20 to 30% too narrow, by our tests."], "values": {"refractive_index_at_long_wavelengths": 1.88, "electronic_permittivity": 3.54, "refractive_index_at_589_nm": 1.91, "refractive_index_at_589_nm_by_polarisation": {"at 29° from c": 1.88, "at 37° from a": 1.92, "along b": 1.92}, "birefringence_at_long_wavelengths": 0.047, "birefringence_at_589_nm": 0.049, "abbe_number": 52, "onset_of_direct_absorption_at_1_per_μm_eV": 5.54, "onset_above_band_gap_eV": 0.07, "onset_of_direct_absorption_at_10_per_μm_eV": 6.61, "direct_absorption_at_589_nm_per_μm": 0, "efficiency_of_an_ideal_solar_cell_0.5_μm_thick_by_direct_absorption_percent": 0.0}, "structure": {"cell": {"a": 9.167, "b": 6.793, "c": 6.652, "beta": 98.05}, "sites": [["Lu", "4e", 0.0324, 0.1193, 0.2262], ["Lu", "4e", 0.3478, 0.1433, 0.9744], ["Ge", "4e", 0.3002, 0.6039, -0.0203], ["O", "4e", 0.1073, 0.648, 0.969], ["O", "4e", 0.1049, 0.1196, 0.9115], ["O", "4e", 0.281, 0.0672, 0.2734], ["O", "4e", 0.3632, 0.0744, 0.6583], ["O", "4e", 0.404, 0.6835, 0.4853]], "relaxed_in": "r²SCAN", "starting_structure": "a calculated one from the Open Quantum Materials Database"}, "ground_state": {"method": "r²SCAN", "program": "dft", "energy_above_hull_meV_per_atom": 13, "magnetic_order": "none"}, "notes_on_the_results": {"notes": ["Every transition is moved up by 1.21 eV, which makes the least direct gap 5.47 eV, as in HSE06. That is also its band gap, to within 0.02 eV.", "The transition across r²SCAN's least direct gap, at Γ, is allowed: its Kane energy 2|p|²/m is 1.75 eV, as a mean over polarisations. Another strong transition lies only 0.08 eV higher, and isn't counted.", "Some polarisation reaches 1 per μm at 5.48 eV, and at 5.67 eV all of them do, a spread of 0.19 eV. The first polarisation lies perpendicular to the ab plane and the last along b, 90° apart.", "The onsets share the error of HSE06's gap. In our tests on crystals other than halides to which it gave 4 to 6 eV, HSE06 missed 14 measured band gaps by 0.4 eV on average, nearly always too narrow, and 28 edges of absorption by as much, either way."]}, "run_times": {"this_property": ["HSE06 single point with band energies (32 atoms, 12 k-points, bands at 7 k-points): 76 s on 16 vCPUs (AMD EPYC).", "r²SCAN single point with independent-particle optics, 2 runs (32 atoms, 40 k-points): 27 s (1 k-point for the optics, 94 empty bands) and 12 min (131 empty bands) on 16 vCPUs (AMD EPYC).", "Together these used 3.7 vCPU-hours."]}}